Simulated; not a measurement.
{"formula": "PtAuSn4", "space_group": "P4/mmm", "property": "Mössbauer parameters", "of": {"nucleus": "197Au"}, "method": {"name": "r²SCAN", "program": "dft", "known_error": "Those of linear gold(I) were 11 to 38% too small, and those of square-planar gold(III) up to 1.9 mm/s off, most of all where the measured one is near zero."}, "notes": ["Spin–orbit coupling is left out, which can move the gradients at and beside Pt, Au and Sn. In our tests it moved some heavy elements' by next to nothing, and Bi's in Bi₂Se₃ by over half.", "The line was fitted to shifts from −1.47 to +2.45 mm/s, so one outside that range may be further off.", "The remaining notes are on the crystal's structure and ground state.", "r²SCAN puts grey tin, the reference for Sn, about 0.1 eV per atom too far below white tin, the metal (against the real difference in Mehl et al., arXiv:2010.07168). So a metal's formation energy can be about 0.1 eV too high for each Sn atom, as our fit to measured intermetallics also finds, with a wide scatter. That changes its energy above the hull only where elemental Sn is a competing phase."], "structure": {"cell": {"a": 4.651, "c": 6.663}, "sites": [["Pt", "1a", 0, 0, 0], ["Au", "1d", 0.5, 0.5, 0.5], ["Sn", "4i", 0, 0.5, 0.2416]], "relaxed_in": "r²SCAN", "starting_structure": "a calculated one from the Alexandria database"}, "values": {"sites": {"Au": {"isomer_shift_mm_per_s": null, "quadrupole_splitting_mm_per_s": -0.16, "Vzz_1e21_V_per_m2": -1.49, "asymmetry": 0, "Vzz_axis": "along c"}}}, "ground_state": {"method": "r²SCAN", "program": "dft", "energy_above_hull_meV_per_atom": 42, "magnetic_order": "none"}, "notes_on_the_results": {"notes": ["The parameters are for atoms at rest. Velocities are for the γ ray of 77.3 keV. The splitting has the sign of eQVzz, for the ground level's tabulated quadrupole moment Q of +547 mb (Stone, IAEA, INDC(NDS)-0833, 2021).", "At Au the isomer shift comes out as +2.67 mm/s.", "By Löwdin's projections in the DFT code, Au's d orbitals hold 9.59 electrons, and dxy + dx²−y² − (dxz + dyz)/2 − dz² is +0.02, with z along the axis of Vzz. These counts move charge from anions to cations, so they compare only between sites with like neighbours, and to about 0.03 electron. A positive imbalance makes Vzz more positive, but uneven p orbitals, which aren't counted, often outweigh it.", "The isomer shift is against a source in Pt, from the density at the nucleus by a straight line that is fitted to the measured shifts of 12 sites. It misses those by nearly a fifth of their range, so the shift isn't given as a value."]}, "run_times": {"this_property": ["r²SCAN single point with electric field gradients (6 atoms, 2,704 k-points): 72 s on 4 vCPUs (Intel Xeon).", "r²SCAN single point with electric field gradients on a coarser k-mesh as a check (6 atoms, 1,280 k-points): 25 s on 4 vCPUs (Intel Xeon).", "r²SCAN single point (6 atoms, 640 k-points): 17 s on 4 vCPUs (AMD EPYC).", "Together these used 7.6 vCPU-minutes."]}}